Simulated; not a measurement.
{"formula": "Cd3O2Cl2", "space_group": "P2_1/c", "property": "elastic stiffness", "method": {"name": "r²SCAN, from the stresses under strains of about 1% with the atoms relaxed, at 0 K", "program": "dft", "known_error": "In our tests of r²SCAN on semiconductors and insulators without moments, the bulk modulus was typically 6% from the measured one (167 crystals), and the shear modulus 4%, mostly too high (57)."}, "notes": ["The constants are the independent ones, in Voigt's notation, with x along a and y in the plane of a and b.", "The first three moduli are a polycrystal's, as Hill's means of Reuss's and Voigt's bounds, and they give the sound speeds and the Debye temperature. The hydrostatic bulk modulus is a single crystal's, in the limit of zero pressure. The minimum conductivity is Cahill's estimate of what vibrations alone would carry in the same solid fully disordered, at high temperature, and isn't the crystal's.", "An elastically stable crystal can still have unstable vibrations.", "The remaining notes are on the crystal's structure and ground state.", "The gap of an oxide of Zn, Cd, In or tetravalent Sn in r²SCAN is often half the real one."], "structure": {"cell": {"a": 6.403, "b": 6.725, "c": 6.69, "beta": 115.81}, "sites": [["Cd", "2a", 0, 0, 0], ["Cd", "4e", 0.4126, 0.1281, 0.7718], ["O", "4e", 0.3324, 0.1132, 0.0636], ["Cl", "4e", 0.1923, 0.6346, 0.9332]], "relaxed_in": "r²SCAN", "starting_structure": "a calculated one from the Materials Project"}, "values": {"bulk_modulus_GPa": 74.7, "shear_modulus_GPa": 22.6, "young_modulus_GPa": 61.5, "poisson_ratio": 0.36, "elastically_stable": true, "elastic_constants_GPa": {"C11": 97.4, "C12": 57.0, "C13": 54.4, "C22": 111, "C23": 67.5, "C33": 111, "C44": 26.2, "C55": 16.8, "C66": 25.7, "C15": 1.6, "C25": -3.8, "C35": 2.7, "C46": -0.4}, "density_g_per_cm3": 5.64, "hydrostatic_bulk_modulus_GPa": 74.3, "bulk_modulus_bounds_GPa": [74.3, 75.2], "shear_modulus_bounds_GPa": [22.0, 23.1], "universal_anisotropy_index": 0.25, "bulk_over_shear_modulus": 3.31, "young_moduli_along_x_y_z_GPa": [62.3, 60.0, 63.0], "linear_compressibilities_along_x_y_z_per_TPa": [6.02, 3.5, 3.95], "longitudinal_sound_speed_km_per_s": 4.31, "transverse_sound_speed_km_per_s": 2.0, "mean_sound_speed_km_per_s": 2.25, "debye_temperature_K": 254, "minimum_lattice_thermal_conductivity_W_per_m_K": 0.66}, "ground_state": {"method": "r²SCAN", "program": "dft", "energy_above_hull_meV_per_atom": 0, "magnetic_order": "none"}, "run_times": {"this_property": ["r²SCAN relaxation in a fixed cell for the elastic constants, 9 runs (14 atoms, 72 k-points): from 9 s to 26 s (both of those: 4 steps) on 16 vCPUs (AMD EPYC), summing to 2.3 min."]}}